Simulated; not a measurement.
{"formula": "LaCu2Sn2", "space_group": "I4/mmm", "property": "plasma frequency and Fermi velocity", "method": {"name": "r²SCAN", "program": "The DFT code and BoltzTraP2 26.3.1", "known_error": "In our tests on 28 metals, its plasma frequencies missed the measured ones by 13% in the median and were mostly too high, most of all in the magnets Fe and FeSn, at 1.7 and 2.6 times the measured."}, "notes": ["BoltzTraP2 interpolated the bands from 444 irreducible k-points. The sums over the Fermi surface are at 300 K, without spin–orbit coupling. The plasma frequency is Drude's, unscreened. All electrons are taken to have one mean free path λ, which isn't calculated. Correlations that make electrons heavier are left out."], "caution": "The crystal's structure or ground state is in some doubt; see the notes after the results.", "values": {"plasma_frequency_eV": 4.88, "rms_fermi_velocity_1e5_m_per_s": 8.27, "resistivity_times_mean_free_path_1e-16_ohm_m2": 17.5, "lowest_plasma_frequency_eV": 4.75, "highest_plasma_frequency_eV": 5.12, "resistivity_times_mean_free_path_along_best_axis_1e-16_ohm_m2": 15.3, "resistivity_times_mean_free_path_along_worst_axis_1e-16_ohm_m2": 18.8}, "structure": {"cell": {"a": 4.462, "c": 10.919}, "sites": [["La", "2a", 0, 0, 0], ["Cu", "4d", 0, 0.5, 0.25], ["Sn", "4e", 0, 0, 0.3698]], "relaxed_in": "r²SCAN", "starting_structure": "a guess, made by putting other elements into another crystal's structure, and relaxing or resizing it with learned potentials"}, "ground_state": {"method": "r²SCAN", "program": "dft", "energy_above_hull_meV_per_atom": 19, "magnetic_order": "none"}, "notes_on_the_results": {"notes": ["The plasma frequency is 4.75 eV in the ab plane and 5.12 along c, with a root mean square of 4.88. On their own k-mesh, these sums have 0.29 states per eV and atom at the Fermi level.", "The resistivity times λ is 18.8 × 10⁻¹⁶ Ω m² in the ab plane and 15.3 along c, with a harmonic mean of 17.5.", "The remaining notes are on the crystal's structure and ground state.", "The crystal lies 19 meV per atom above another structure of this formula, a measured one (COD 1524265) in space group P4/nmm."]}, "run_times": {"this_property": ["r²SCAN single point with band energies, 4 runs (5 atoms, 400 k-points): from 12 s (bands at 89 k-points) to 45 s (bands at 320 k-points) on 4 vCPUs (Intel Xeon), summing to 99 s.", "r²SCAN single point with band energies (5 atoms, 400 k-points, bands at 444 k-points): 11 s on 16 vCPUs (Intel Xeon).", "BoltzTraP2, band interpolation and Boltzmann transport, 3 runs (5 atoms, 3 bands): from 8 s (89 irreducible k-points) to 9 s (444 irreducible k-points) on 4 vCPUs (AMD EPYC), summing to 26 s.", "Together these used 11 vCPU-minutes."]}}